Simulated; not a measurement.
{"formula": "BaZnSn", "space_group": "P6_3/mmc", "property": "plasma frequency and Fermi velocity", "method": {"name": "r²SCAN", "program": "The DFT code and BoltzTraP2 26.3.1", "known_error": "In our tests on 28 metals, its plasma frequencies missed the measured ones by 13% in the median and were mostly too high, most of all in the magnets Fe and FeSn, at 1.7 and 2.6 times the measured."}, "notes": ["BoltzTraP2 interpolated the bands from 1960 irreducible k-points. The sums over the Fermi surface are at 300 K, without spin–orbit coupling. The plasma frequency is Drude's, unscreened. All electrons are taken to have one mean free path λ, which isn't calculated. Correlations that make electrons heavier are left out.", "The remaining notes are on the crystal's structure and ground state.", "A crystal with this formula and space group has been made, but this one began from another, predicted structure, and needn't have the same arrangement of atoms."], "structure": {"cell": {"a": 4.671, "c": 20.128}, "sites": [["Ba", "2a", 0, 0, 0], ["Ba", "2b", 0, 0, 0.25], ["Zn", "4f", "1/3", "2/3", 0.1246], ["Sn", "4f", "1/3", "2/3", 0.6245]], "relaxed_in": "r²SCAN", "starting_structure": "a calculated one from the Alexandria database"}, "values": {"plasma_frequency_eV": 1.54, "rms_fermi_velocity_1e5_m_per_s": 3.65, "resistivity_times_mean_free_path_1e-16_ohm_m2": 88.5, "lowest_plasma_frequency_eV": 0.81, "highest_plasma_frequency_eV": 1.8, "resistivity_times_mean_free_path_along_best_axis_1e-16_ohm_m2": 69.2, "resistivity_times_mean_free_path_along_worst_axis_1e-16_ohm_m2": 201}, "ground_state": {"method": "r²SCAN", "program": "dft", "energy_above_hull_meV_per_atom": 7, "magnetic_order": "none"}, "notes_on_the_results": {"notes": ["The plasma frequency is 1.80 eV in the ab plane and 0.81 along c, with a root mean square of 1.54. On their own k-mesh, these sums have 0.22 states per eV and atom at the Fermi level.", "The resistivity times λ is 69.2 × 10⁻¹⁶ Ω m² in the ab plane and 201 along c, with a harmonic mean of 88.5.", "The remaining notes are on the crystal's structure and ground state.", "The crystal lies 7 meV per atom above another structure of this formula, a measured one (COD 1527804) in space group P6_3/mmc too but with its atoms arranged differently."]}, "run_times": {"this_property": ["r²SCAN single point with band energies (12 atoms, 162 k-points, bands at 28 k-points): 42 s on 4 vCPUs (Intel Xeon).", "r²SCAN single point with band energies, 10 runs (12 atoms, 162 k-points): from 10 s (bands at 72 k-points) to 54 s (bands at 1,960 k-points) on 16 vCPUs, summing to 4.1 min.", "BoltzTraP2, band interpolation and Boltzmann transport, 6 runs (12 atoms, 12 bands): from 4 s (28 irreducible k-points) to 50 s (1,960 irreducible k-points) on 4 vCPUs (AMD EPYC), summing to 81 s.", "Together these used 74 vCPU-minutes."]}}